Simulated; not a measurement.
{"formula": "BaCuAs", "space_group": "P6_3/mmc", "property": "shifts of the vibrations at Γ with pressure", "method": {"name": "harmonic modes at Γ, from force constants by displacements in r²SCAN+rVV10, in cells with 2% less and more volume, with the shape and atoms relaxed", "program": "The DFT code, with our own scripts for the modes and their slopes", "known_error": "In our only test on a metal, Sb, the slope was nearly twice the measured one, while in 14 insulators without moments, half of 62 measured slopes, all under 10 cm⁻¹ per GPa, were met within 0.4."}, "notes": ["A Grüneisen parameter is −d ln ν/d ln V, and a slope is that times the frequency over the bulk modulus, both at zero pressure and 0 K.", "In our tests, two codes' Grüneisen parameters differed by up to 0.15 for lines above 170 cm⁻¹, and mostly by up to 0.4 for those from 90 to 150, and none under 90 was compared. For a line near 90 cm⁻¹ that pressure softens fast, they were −5.9 and −4.4.", "In our tests on 20 non-magnetic metals in r²SCAN, 1.5 times the k-points along each axis changed the highest line's Grüneisen parameter by 3% or less in 18, and by 10 and 14% in the other two.", "The k-points can move a metal's low modes far: in our tests a denser mesh raised one by half in one metal, and made a large imaginary one real in another."], "caution": "Some of these results are doubtful; see the notes after them.", "values": {"highest_mode_slope_cm-1_per_GPa": 7.3, "highest_mode_gruneisen_parameter": 2.41, "least_gruneisen_parameter_of_modes_from_50_cm-1": 0.2, "modes": [{"frequency_cm-1": 73, "symmetry": "E2u", "allowed_in": "neither Raman nor infrared", "gruneisen_parameter": 1.8, "slope_cm-1_per_GPa": 2.1, "kinetic_energy_and_motion": "Ba 100%"}, {"frequency_cm-1": 77, "symmetry": "E2g", "allowed_in": "Raman", "gruneisen_parameter": 1.9, "slope_cm-1_per_GPa": 2.4, "kinetic_energy_and_motion": "Cu 56%, As 44%"}, {"frequency_cm-1": 103, "symmetry": "E1u", "allowed_in": "infrared", "gruneisen_parameter": 1.9, "slope_cm-1_per_GPa": 3.2, "kinetic_energy_and_motion": "Ba 50%, Cu 31%, As 19%"}, {"frequency_cm-1": 110, "symmetry": "B1g", "allowed_in": "neither Raman nor infrared", "gruneisen_parameter": 1.0, "slope_cm-1_per_GPa": 1.9, "kinetic_energy_and_motion": "Cu 87%"}, {"frequency_cm-1": 120, "symmetry": "A2u", "allowed_in": "infrared", "gruneisen_parameter": 2.3, "slope_cm-1_per_GPa": 4.7, "kinetic_energy_and_motion": "Ba 50%, As 35%, Cu 15%"}, {"frequency_cm-1": 124, "symmetry": "A2u", "allowed_in": "infrared", "gruneisen_parameter": 0.2, "slope_cm-1_per_GPa": 0.3, "kinetic_energy_and_motion": "Cu 62%, As 38%"}, {"frequency_cm-1": 129, "symmetry": "B2u", "allowed_in": "neither Raman nor infrared", "gruneisen_parameter": 1.2, "slope_cm-1_per_GPa": 2.7, "kinetic_energy_and_motion": "Ba 100%"}, {"frequency_cm-1": 139, "symmetry": "B1g", "allowed_in": "neither Raman nor infrared", "gruneisen_parameter": 0.7, "slope_cm-1_per_GPa": 1.5, "kinetic_energy_and_motion": "As 87%"}, {"frequency_cm-1": 177, "symmetry": "E1u", "allowed_in": "infrared", "gruneisen_parameter": 2.45, "slope_cm-1_per_GPa": 7.2, "kinetic_energy_and_motion": "As 53%, Cu 46%; stretches Cu–As"}, {"frequency_cm-1": 180, "symmetry": "E2g", "allowed_in": "Raman", "gruneisen_parameter": 2.41, "slope_cm-1_per_GPa": 7.3, "kinetic_energy_and_motion": "As 56%, Cu 44%; stretches Cu–As"}], "bulk_modulus_GPa": 60, "percent_change_of_axes_for_1_percent_of_volume": {"a": 0.3, "c": 0.41}}, "structure": {"cell": {"a": 4.315, "c": 9.19}, "sites": [["Ba", "2a", 0, 0, 0], ["Cu", "2c", "1/3", "2/3", 0.25], ["As", "2d", "1/3", "2/3", 0.75]], "relaxed_in": "r²SCAN+rVV10", "starting_structure": "a calculated one from the Materials Project"}, "ground_state": {"method": "r²SCAN+rVV10", "program": "dft", "energy_above_hull_meV_per_atom": 0, "magnetic_order": "none"}, "notes_on_the_results": {"notes": ["If it's really a metal, free electrons largely hide the infrared lines.", "A separate calculation of its harmonic spectrum, by frozen waves, found no imaginary mode at its own wavevectors."]}, "run_times": {"this_property": ["r²SCAN+rVV10 relaxation in a fixed cell, 5 runs (6 atoms, 864 k-points, 1 step): 7 to 9 s each on 16 vCPUs (AMD EPYC), summing to 39 s.", "r²SCAN+rVV10 finite-difference Γ-point phonons with their ground state, 3 runs (6 atoms, 864 k-points): 1.9 to 2.1 min each on 16 vCPUs (AMD EPYC), summing to 6.0 min.", "Together these used 1.8 vCPU-hours."]}}